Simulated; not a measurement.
{"formula": "Na6TiCl8", "space_group": "R-3m", "property": "electric field gradients and quadrupole couplings", "method": {"name": "r²SCAN+U (U = 1.4 eV on Ti)", "program": "dft", "known_error": "In our tests on 74 crystals, none a known magnet or with a U, 83 quadrupole couplings lay typically 10% from the measured ones, but small ones can be far off, and in four salts with nearly degenerate d orbitals Fe's Mössbauer splittings were mostly 1.6 to 3 times too large."}, "notes": ["The gradients are for atoms at rest. Vzz is the tensor's principal value of largest size. A coupling is the size of eQVzz/h, for the isotope's tabulated quadrupole moment Q (Stone, IAEA, INDC(NDS)-0833, 2021). A site's number counts its element's sites in the structure's order.", "The gradients are those of the magnetic state, whose order, uneven filling of the orbitals or slight distortion can give a site a gradient or an asymmetry that the structure's symmetry forbids. Where it makes a site's atoms differ, the largest is given. An NQR line leaves out the hyperfine field of that order, which would split it.", "The remaining notes are on the crystal's structure and ground state.", "In our tests on five chlorides and bromides, the gap in r²SCAN with a U was up to 1.5 eV too narrow.", "r²SCAN+U can choose the wrong magnetic order, or give one to a crystal that really has none.", "With a U, an order of the d orbitals can distort a crystal far more than it really does."], "caution": "The crystal's structure or ground state is in some doubt; see the notes after the results.", "values": {"sites": {"Na1": {"Vzz_1e21_V_per_m2": 0.197, "asymmetry": 0.39, "isotope": "23Na", "quadrupole_coupling_size_MHz": 0.494, "highest_NQR_line_MHz": 0.253}, "Na2": {"Vzz_1e21_V_per_m2": 0.2, "asymmetry": 0.62, "isotope": "23Na", "quadrupole_coupling_size_MHz": 0.515, "highest_NQR_line_MHz": 0.273}, "Ti": {"Vzz_1e21_V_per_m2": 4.68, "asymmetry": 0.0, "isotope": "49Ti", "quadrupole_coupling_size_MHz": 28.0, "highest_NQR_line_MHz": 5.99}, "Cl1": {"Vzz_1e21_V_per_m2": -0.011, "asymmetry": 0.0, "Vzz_axis": "along c", "isotope": "35Cl", "quadrupole_coupling_size_MHz": 0.022, "highest_NQR_line_MHz": 0.011}, "Cl2": {"Vzz_1e21_V_per_m2": 2.32, "asymmetry": 0.35, "Vzz_axis": "towards a neighbouring Ti", "isotope": "35Cl", "quadrupole_coupling_size_MHz": 4.58, "highest_NQR_line_MHz": 2.34}}}, "structure": {"cell": {"a": 7.917, "c": 19.305}, "sites": [["Na", "9d", 0.5, 0, 0.5], ["Na", "9e", 0.5, 0, 0], ["Ti", "3a", 0, 0, 0], ["Cl", "6c", 0, 0, 0.2499], ["Cl", "18h", 0.1544, 0.8456, 0.077]], "relaxed_in": "r²SCAN+U (U = 1.4 eV on Ti)", "starting_structure": "a calculated one, made by putting other elements into a structure from the Materials Project or the Crystallography Open Database and relaxing it with the learned potential PET-OMat"}, "ground_state": {"method": "r²SCAN+U", "program": "dft", "energy_above_hull_meV_per_atom": 0, "magnetic_order": "ferromagnetic", "kind_of_order_is_decided_in_this_method": false}, "notes_on_the_results": {"notes": ["By Löwdin's projections, Cl1's p orbital along the axis of Vzz holds 1.93 electrons, and the two across it 1.93 each on average; Cl2's p orbital along the axis of Vzz holds 1.86 electrons, and the two across it 1.92 each on average. These counts move charge from anions to cations, so they compare only between sites with like neighbours, and to about 0.03 electron. In our tests an imbalance of under 0.2 electron followed the gradient poorly.", "The remaining notes are on the crystal's structure and ground state.", "The crystal's structure is within 0.1 Å of space group Fm-3m.", "The crystal's relaxation began in space group Fm-3m with 15 atoms in the primitive cell, and didn't keep that symmetry.", "The magnetic order is undecided, since the lowest states are too close to rank with confidence. The spins lie 7.9 Å or more apart and hardly couple, so they would be paramagnetic at all but the lowest temperatures.", "The gap depends on the order: in r²SCAN+U and on the same k-points, another state, with opposed spins and no net moment, has a gap that is 0.07 eV wider.", "The electrons with a U may settle in several states, and this is the lowest that a search found in this cell."]}, "run_times": {"this_property": ["r²SCAN+U single point with electric field gradients (15 atoms, 128 k-points, spin-polarised): 21 s on 16 vCPUs (Intel Xeon).", "r²SCAN+U single point (15 atoms, 128 k-points, spin-polarised): 24 s on 16 vCPUs (Intel Xeon).", "Together these used 12 vCPU-minutes."]}}